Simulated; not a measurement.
{"formula": "C12H14CdI2N2", "space_group": "C2/c", "property": "spin–orbit splittings at the band edges", "method": {"name": "r²SCAN with spin–orbit coupling", "program": "dft", "known_error": "In our tests on 11 semiconductors with no atom heavier than tellurium, r²SCAN's split-off energies were typically 5% under the measured ones (in Carrier and Wei, arXiv:cond-mat/0403409), while its gaps are usually too narrow, and its spin splittings have had only one test against measurement (Sakano et al., arXiv:1205.3005)."}, "notes": ["The bands, and so the gap, were made self-consistent with spin–orbit coupling, with no atom moved.", "The crystal has an inversion, which with time reversal keeps every level twofold, so no band's spins are split.", "Coordinates of k are in the reciprocal axes of the conventional cell.", "The remaining notes are on the crystal's structure and ground state.", "In a crystal of molecules, the gap in r²SCAN+rVV10 was typically 35 to 45% narrower than by G₀W₀ in our tests."], "values": {"r²SCAN_gap_without_the_coupling_eV": 3.66, "r²SCAN_gap_with_the_coupling_eV": 3.65, "valence_top_at": "near k = (0.03, 0.47, 0)", "conduction_bottom_at": "zone-boundary point k = (1, 0, 0)", "valence_spin_splitting_meV": 0, "valence_spin_splitting_coefficient_α_eV_Å": 0, "conduction_spin_splitting_meV": 0, "conduction_spin_splitting_coefficient_α_eV_Å": 0}, "structure": {"cell": {"a": 25.111, "b": 4.888, "c": 13.505, "beta": 115.91}, "sites": [["N", "8f", 0.0704, 0.2254, 0.2086], ["H", "8f", 0.0518, 0.2555, 0.1254], ["H", "8f", 0.0789, 0.4127, 0.2454], ["H", "8f", 0.0892, 0.1829, 0.5981], ["H", "8f", 0.1662, 0.2742, 0.3987], ["H", "8f", 0.1783, 0.4755, 0.6631], ["H", "8f", 0.2375, 0.1077, 0.1548], ["H", "8f", 0.2438, 0.4846, 0.0369], ["Cd", "4e", 0, 1.03, 0.25], ["C", "8f", 0.1229, 0.0635, 0.2447], ["C", "8f", 0.1258, 0.1479, 0.6783], ["C", "8f", 0.1695, 0.1103, 0.3476], ["C", "8f", 0.1762, 0.3109, 0.7149], ["C", "8f", 0.2197, 0.0529, 0.8831], ["C", "8f", 0.2233, 0.2642, 0.8173], ["I", "8f", 0.0604, 0.3338, 0.9249]], "relaxed_in": "r²SCAN+rVV10", "starting_structure": "a measured one from the Crystallography Open Database"}, "ground_state": {"method": "r²SCAN+rVV10", "program": "dft", "energy_above_hull_meV_per_atom": 132, "magnetic_order": "none"}, "notes_on_the_results": {"notes": ["Without the coupling, neither edge is a threefold level that lies clear of the other bands, so no split-off energy is given."]}, "run_times": {"this_property": ["r²SCAN single point, 2 runs (62 atoms): 8 s (15 k-points) and 39 s (60 k-points) on 16 vCPUs (Intel Xeon).", "r²SCAN single point with band energies, 2 runs (62 atoms, 15 k-points): 27 s (bands at 59 k-points) and 30 s (bands at 33 k-points) on 16 vCPUs (Intel Xeon).", "r²SCAN+SOC single point with band energies (62 atoms, 15 k-points, with a search for the band edges over many further k-points): 48 s on 16 vCPUs (Intel Xeon).", "Together these used 41 vCPU-minutes."]}}